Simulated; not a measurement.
{"title": "Dissociative adsorption, on bare β-Si₃N₄(0001): Ti(OiPr)₄ dissociates at its bond to OiPr", "sort": "dissociative adsorption", "process": "Steps of this sort occur in chemical vapour and atomic layer deposition. These molecules and this surface are one of many combinations that were calculated for comparison, and need not be a working process.", "equation": "Ti(OiPr)₄ → Ti(OiPr)₃* + OiPr*", "notation": "A star marks what is bound to the surface. OiPr is isopropoxo.", "surface": "bare β-Si₃N₄(0001)", "molecules": ["Ti(OiPr)₄, tetraisopropoxotitanium (TTIP)"], "series": [{"series": "on several surfaces: Ti(OiPr)₄ dissociates at its bond to OiPr", "what_changes": "the surface", "here": "bare β-Si₃N₄(0001)"}, {"series": "on bare β-Si₃N₄(0001): TiL₄ dissociates at its bond to L", "what_changes": "the ligand L", "here": "OiPr"}], "method": {"slab": "The slab was cut from the bulk crystal, with five atomic planes. Its lowest layers are held at the bulk's places, and their cut bonds are capped with H. Its top was annealed with the learned potential PET-MAD-S 1.6, and r²SCAN+rVV10 then chose among several forms. The cell has r²SCAN+rVV10's own lattice constants. This is the cleaved face, whose threefold Si and twofold N atoms have states in the gap. The crystal's own narrow channels run straight through the slab, to its held back. For this record DFT relaxed all but the 60 held atoms of the slab's 123 (Si₄₅N₆₀H₁₈), in a periodic cell of 13.16 by 13.16 Å at 120° (1.50 nm²) that is 30 Å high. Any DFT that went into making the slab beforehand, as for its lattice constants, was done in our DFT code, another plane-wave PAW code.", "dft": "Plane-wave PAW DFT in VASP 6.6.1, with a cutoff of 500 eV, the Γ point alone, Gaussian smearing of 0.01 eV and a dipole correction. Each gas is one molecule in a box, at the same cutoff. The PAW datasets are VASP's C_GW_new, H_GW, N_GW_new, O_GW_new, Si and Ti_sv_GW, whose projectors are applied in real space on slabs. Structures were converged on r²SCAN+rVV10's own forces, to 0.03 eV/Å unless a doubt says otherwise, by our optimiser, in which a learned potential only chooses the next point. Each energy is then a single point from a fresh start, with its total moment held at a whole number. Where a closed shell on a slab had orbitals that polarise easily, or a narrow gap, a start with opposed moments was tried too, and a triplet if that won, if the gap was narrow or, in r²SCAN+rVV10, if one atom had filled and empty levels close together. A molecule with a small gap was tried at other total moments. Other methods began from r²SCAN+rVV10's moments, and on a slab kept an open shell's total. The lowest state is given, and that search can miss a lower one. The values in HSE06-D3(BJ), rev-vdW-DF2 and RPBE are such single points on r²SCAN+rVV10's structures, and not those methods' own minima or saddles. RPBE has no dispersion term, so can put a state that dispersion binds, as it does a large adsorbed molecule, far too high. Short launches in RPBE start each run, seed its spins, and print the charges of r²SCAN+rVV10's orbitals, which they then hold still. Their energies and forces, of which VASP can warn, aren't used.", "search": "Paths were searched with the potential PET-MAD (PET-MAD-S 1.6, learned from r²SCAN without spin), with D3(BJ) added. From 12 choices of reacting atoms it relaxed 286 poses with the bonds half made, tried to climb from 56 of them to saddles, and drove the bonds from 20 other starts, and found 18 paths, repeats included. The choices were of these sorts: with the molecule's Ti brought to an N atom bonded to two Si, and its O to a Si atom bonded to three N, across the bond between those; with the molecule's Ti brought to an N atom bonded to two Si, and its O to a Si atom bonded to three N; with the molecule's Ti brought to an N atom bonded to three Si, and its O to a Si atom bonded to three N, across the bond between those; with the molecule's Ti brought to an N atom bonded to three Si, and its O to a Si atom bonded to three N. A second learned potential made 185 further searches for saddles and relaxed 200 poses of the adsorbed gas. One of the lowest paths was then tried in DFT. A lower path, or another reaction altogether, may exist. Any barrier between the gas and the path's start wasn't searched for in DFT."}, "known_errors": ["This sort of step missed our check against measurements. Against 2 measured activation energies of water's and methanol's sticking on Si(001), with zero-point terms added, r²SCAN+rVV10 was off by 0.45 eV on average (123% of their mean size), and too low in each. On the same structures the error was 0.27 eV (74%) in HSE06-D3(BJ), 0.33 eV (92%) in rev-vdW-DF2, 0.15 eV (40%) in RPBE. An apparent activation energy of sticking is only a rough measure of the saddle's energy from the gas. No precursor was checked. These checks, and any counts of repeated searches, are from calculations in our DFT code, another code. On our DFT code's structures for 81 cases, VASP's barriers and energies differed from that code's by a mean 0.016 eV in r²SCAN+rVV10 (1.4% of their mean size), by 0.009 eV or less in HSE06-D3(BJ) and RPBE (under 1%), and by 0.031 eV in rev-vdW-DF2 (3%). In the 38 quickest of 64 cases that were repeated whole, r²SCAN+rVV10's values differed by a median 0.013 eV (1%). But three of those searches ended with another path or site, and had values up to fourfold, or 1.5 eV, apart.", "In 97 random steps of this kind, searched with one potential, a second search with twice the tries found a path more than 0.1 eV lower, or one with no barrier, in 16, where barriers averaged 0.9 eV. Three slower ones hadn't ended, and neither search can find a mechanism that wasn't among its routes.", "In our DFT code, a finer k-mesh moved barriers and reaction energies by under 0.01 eV on average (under 1%), and by 0.17 eV at most.", "Energies are electronic ones, extrapolated to no smearing, with no zero-point, thermal or entropy terms and no spin–orbit coupling. They hold for this slab and coverage, and the slab's size wasn't varied for this case."], "reacting_bonds": {"site_and_mechanism": "with the molecule's Ti brought to an N atom bonded to two Si, and its O to a Si atom bonded to three N, across the bond between those", "bonds_to_form": ["Ti124–N101", "O128–Si89"], "bonds_to_break": ["Ti124–O128"], "bonds_free_to_break_or_stay": ["N101–Si89"]}, "outcome": "No barrier was found along this path. DFT followed it downhill to the reacted state. It starts 0.82 eV below the reactants apart, with the gas's nearest atom 2.8 Å from one of the surface's. The gas can also stay whole, as the adsorbed complex, and the barrier from that is unknown.", "values": [{"quantity": "barrier from the path's start to its end", "definition": "No saddle was found, in r²SCAN+rVV10. The other methods didn't test that.", "eV": {"r²SCAN+rVV10": 0.0}}, {"quantity": "adsorption energy", "definition": "The energy of the adsorbed complex less that of the reactants apart. It's negative where the gas binds, before it reacts. Only places near the reacting sites were searched.", "eV": {"r²SCAN+rVV10": -6.06, "HSE06-D3(BJ)": -6.26, "rev-vdW-DF2": -5.46, "RPBE": -2.3}, "agreement": "The slab's 3 methods with dispersion agree on the sign, and span 0.80 eV, or 13% of r²SCAN+rVV10's value. RPBE, without dispersion, has the same sign as r²SCAN+rVV10."}, {"quantity": "reaction energy", "definition": "The energy of the path's end less that of the reactants apart. It's negative where the step releases energy. The product is the minimum in which this path ends, and may not be the lowest.", "eV": {"r²SCAN+rVV10": -6.25, "HSE06-D3(BJ)": -6.35, "rev-vdW-DF2": -5.66, "RPBE": -2.5}, "agreement": "The slab's 3 methods with dispersion agree on the sign, and span 0.69 eV, or 11% of r²SCAN+rVV10's value. RPBE, without dispersion, has the same sign as r²SCAN+rVV10."}, {"quantity": "reaction energy to the lowest product found", "definition": "The same equation's energy, to the lowest product of a separate search over sites and conformers, which a learned potential proposed and DFT relaxed. No path to that product was calculated. This case's series take this value. Its route or site, before it relaxed: with the molecule's Ti brought to an N atom bonded to two Si, and its O to a Si atom bonded to three N. In it Si86 is bonded to N97, O139, N80 and N95; N101 is bonded to Si89, Si65 and Ti124; Ti124 is bonded to O128, N101, O150, O161 and Si89; O139 is bonded to C137 and Si86.", "eV": {"r²SCAN+rVV10": -6.31, "HSE06-D3(BJ)": -6.56, "rev-vdW-DF2": -5.64, "RPBE": -2.62}, "agreement": "The slab's 3 methods with dispersion agree on the sign, and span 0.92 eV, or 15% of r²SCAN+rVV10's value. RPBE, without dispersion, has the same sign as r²SCAN+rVV10."}], "notes": ["DFT's first path had no barrier, and ended on the surface, before anything left, at -6.25 eV from the reactants apart in r²SCAN+rVV10. It then tried the proposed paths whose products the potential put lower. That gave a path whose saddles and end reach -5.91 eV, and whose last energy, with any further reactions, is -6.30 eV. It was less sound or not clearly better, so this record gives the first. The first's last energy is -6.25 eV.", "HSE06-D3(BJ)'s exact exchange is on VASP's coarser grid (PRECFOCK = Fast). "], "states": {"about": "All of these are r²SCAN+rVV10's, unless a key names another method. An atom's number is its place in the cell, and a bonded neighbour is any atom within about 1.3 times the sum of the covalent radii, which at a saddle can be a mere contact. Energies count from the surface before the step, with any arriving gas far away. Stiff vibrations are the harmonic ones above 1300 cm⁻¹, of the atoms around the reacting bonds alone. A slab's gap and edges are those of the whole thin slab at its k-points, surface states and underside included, so they aren't the material's own. Where a molecule has no bound empty level, its LUMO is a state of its box. The dipole is the whole cell's, and is positive where its positive end is on top. Bader's charges are from VASP's smooth valence density, in basins that critic2 found, and in tests lay up to 0.23 e from those of our DFT code (about 6% of Si's, and 10% of H's). ", "in_order": [{"state": "the surface before the step", "is": "a minimum", "lengths_Å": {"N101–Si89": 1.6}, "bonded_neighbours_Å": {"Si89": "N101 1.60, N83 1.70, N95 1.74", "N101": "Si89 1.60, Si65 1.68"}, "bader_charges_e": {"Si89": 2.9, "N101": -2.14}, "gap_eV": {"r²SCAN+rVV10": 2.87, "HSE06-D3(BJ)": 3.77}, "band_edges_from_the_vacuum_eV": {"r²SCAN+rVV10": {"highest_filled": -6.21, "lowest_empty": -3.34}, "HSE06-D3(BJ)": {"highest_filled": -6.76, "lowest_empty": -3.0}}, "dipole_e_Å": -1.16}, {"state": "the arriving gas", "is": "a molecule of TiC₁₂H₂₈O₄", "lengths_Å": {"Ti124–O128": 1.79}, "stiff_vibrations_per_cm": [1336, 2962], "bonded_neighbours_Å": {"Ti124": "O128 1.79, O139 1.80, O150 1.81, O161 1.81", "O128": "C126 1.41, Ti124 1.79"}, "bader_charges_e": {"Ti124": 2.23, "O128": -1.17}, "homo_lumo_gap_eV": {"r²SCAN+rVV10": 4.68, "HSE06-D3(BJ)": 5.95}}, {"state": "the adsorbed complex", "is": "a minimum off the path, the lowest that was found with the gas whole, which may lie at another site", "energy_eV": -6.06, "lengths_Å": {"Ti124–O128": 1.78, "O161–Si89": 1.68, "O139–Si93": 1.73}, "stiff_vibrations_per_cm": [1340, 3049], "bonded_neighbours_Å": {"Si89": "O161 1.68, N101 1.69, N83 1.71, N95 1.77, Ti124 2.77", "Si93": "N103 1.63, N78 1.76, N96 1.79, O139 1.73", "Ti124": "O128 1.78, O150 1.78, O139 2.05, O161 2.10, N101 2.04, Si89 2.77", "O128": "C126 1.44, Ti124 1.78", "O139": "C137 1.50, Si93 1.73, Ti124 2.05", "O161": "C159 1.49, Si89 1.68, Ti124 2.10"}, "bader_charges_e": {"Si89": 3.1, "Si93": 3.08, "Ti124": 2.23, "O128": -1.08, "O139": -1.35, "O161": -1.37, "sum over the atoms from the gas": -0.23}, "gap_eV": {"r²SCAN+rVV10": 2.08, "HSE06-D3(BJ)": 3.17}, "dipole_e_Å": 0.0, "other_bonds_since_the_reactants": "Si89–O161 and Si93–O139 formed"}, {"state": "the path's start", "is": "no minimum, but the point from which DFT's free relaxation began, as the potential's search placed it", "energy_eV": -0.82, "lengths_Å": {"Ti124–N101": 4.44, "O128–Si89": 4.0, "Ti124–O128": 1.81, "N101–Si89": 1.6}}, {"state": "the path's end", "is": "a minimum", "energy_eV": -6.25, "lengths_Å": {"Ti124–N101": 1.99, "O128–Si89": 1.61, "Ti124–O128": 3.8, "N101–Si89": 1.71}, "stiff_vibrations_per_cm": [1383, 3082], "bonded_neighbours_Å": {"Si89": "O128 1.61, N101 1.71, N83 1.76, N95 1.81", "N101": "Si65 1.70, Si89 1.71, Ti124 1.99", "Ti124": "O139 1.75, O161 1.88, O150 2.02, N101 1.99", "O128": "C126 1.45, Si89 1.61"}, "bader_charges_e": {"Si89": 3.11, "N101": -2.05, "Ti124": 2.22, "O128": -1.4, "sum over the atoms from the gas": -0.31}, "gap_eV": {"r²SCAN+rVV10": 1.73, "HSE06-D3(BJ)": 2.72}, "dipole_e_Å": 0.06, "other_bonds_since_the_reactants": "Si88–H165 and Si93–O150 formed"}]}, "structures": {"about": "Positions in Å of the reacting groups and the atoms that hold them, with the vacuum along +z. The slab is periodic in its plane, so two bonded atoms may be printed a cell apart. The minima and saddles are r²SCAN+rVV10's.", "the path's start": "Si65 5.08 9.17 11.64; N83 4.32 12.42 11.55; Si88 3.87 3.76 12.79; Si89 3.88 11.36 12.81; Si93 7.95 9.06 12.80; N95 2.20 11.39 13.26; N101 4.64 9.98 13.04; Ti124 5.12 9.91 17.46; C125 2.37 11.98 18.33; C126 2.91 12.02 16.91; C127 3.23 13.44 16.46; O128 4.08 11.23 16.80; H129 2.16 10.95 18.64; H130 3.11 12.39 19.03; H131 1.45 12.57 18.41; H132 2.16 11.59 16.24; H133 3.95 13.90 17.15; H134 3.66 13.45 15.46; H135 2.32 14.05 16.44; C136 6.07 8.51 20.61; C137 4.68 9.11 20.43; C138 4.47 10.36 21.27; O139 4.47 9.42 19.06; H140 6.19 7.61 20.01; H141 6.83 9.24 20.31; H142 6.24 8.25 21.66; H143 3.93 8.36 20.71; H144 3.47 10.76 21.12; H145 4.60 10.14 22.33; H146 5.20 11.13 20.98; C147 7.13 12.60 18.67; C148 7.59 11.67 17.56; C149 7.47 12.31 16.18; O150 6.84 10.47 17.59; H151 7.72 13.52 18.68; H152 6.07 12.86 18.52; H153 7.23 12.12 19.64; H154 8.64 11.38 17.74; H155 6.43 12.60 15.98; H156 7.80 11.61 15.41; H157 8.10 13.21 16.13; C158 2.69 8.29 16.07; C159 4.04 7.61 15.93; C160 4.12 6.33 16.74; O161 5.09 8.48 16.34; H162 1.88 7.63 15.77; H163 2.66 9.20 15.45; H164 2.52 8.59 17.11; H165 4.22 7.39 14.87; H166 3.36 5.61 16.40; H167 5.10 5.87 16.64; H168 3.94 6.54 17.80", "the path's end": "Si65 5.07 9.20 11.53; N83 4.40 12.35 11.63; Si88 3.97 3.85 12.90; Si89 3.98 11.52 13.13; Si93 7.79 9.12 13.00; N95 2.19 11.38 13.23; N101 4.53 9.90 12.98; Ti124 4.83 8.37 14.22; C125 3.02 13.37 16.04; C126 4.29 13.41 15.20; C127 5.49 13.69 16.07; O128 4.49 12.15 14.53; H129 2.15 13.10 15.45; H130 3.13 12.66 16.87; H131 2.84 14.36 16.47; H132 4.19 14.19 14.44; H133 5.58 12.95 16.87; H134 6.40 13.67 15.47; H135 5.39 14.68 16.53; C136 1.87 8.63 16.33; C137 2.97 9.68 16.34; C138 3.49 9.96 17.74; O139 4.06 9.23 15.54; H140 1.57 8.38 15.31; H141 2.21 7.72 16.82; H142 0.99 9.02 16.86; H143 2.62 10.61 15.88; H144 4.30 10.70 17.71; H145 2.68 10.35 18.36; H146 3.87 9.04 18.20; C147 7.15 8.15 16.66; C148 7.47 9.23 15.66; C149 7.11 10.63 16.08; O150 6.76 8.93 14.38; H151 7.73 8.32 17.57; H152 6.09 8.16 16.92; H153 7.40 7.16 16.26; H154 8.54 9.18 15.40; H155 6.03 10.72 16.22; H156 7.41 11.34 15.31; H157 7.62 10.87 17.02; C158 3.21 5.04 16.01; C159 4.48 5.40 15.28; C160 5.72 4.72 15.83; O161 4.61 6.72 15.09; H162 3.04 3.96 16.00; H163 2.35 5.55 15.56; H164 3.31 5.36 17.05; H165 4.39 4.90 14.17; H166 5.58 3.64 15.84; H167 6.58 4.96 15.20; H168 5.90 5.08 16.85"}, "run_times": ["search for the step's paths with the learned potential PET-MAD and D3(BJ) (168 atoms): 12,393 s on 16 vCPUs (AMD EPYC).", "first guesses at the step's saddles with the learned potential PET-MAD and D3(BJ) (168 atoms): 964 s on 16 vCPUs (AMD EPYC).", "searches for saddles and their ends with a learned potential, and not DFT, 3 runs (168 atoms): 43 to 392 s each on one shared H100.", "turning groups about their bonds, with no energies: 6 s on 4 vCPUs (AMD EPYC).", "relaxations with a learned potential, and not DFT, 2 runs (168 atoms): 77 to 87 s each on one shared H100.", "checks of the proposed structures with the learned potential PET-MAD and D3(BJ), 2 runs (168 atoms): 100 to 2,042 s each on 8 vCPUs (AMD EPYC).", "r²SCAN+rVV10 relaxation in VASP, with the learned potential PET-MAD choosing the steps, 18 runs (123 to 168 atoms): 403 to 1,823 s each on 32 vCPUs (AMD EPYC, Intel Xeon).", "r²SCAN+rVV10 single point in VASP, after a rough start in RPBE, 23 runs (123 to 168 atoms): 255 to 3,030 s each on 32 vCPUs (AMD EPYC, Intel Xeon).", "r²SCAN+rVV10 relaxation of a molecule in VASP, with the learned potential PET-MAD choosing the steps, 2 runs (45 atoms): 1,123 to 8,693 s each on 8 vCPUs (AMD EPYC).", "r²SCAN+rVV10 single point of a molecule in VASP, after a rough start in RPBE (45 atoms): 756 s on 8 vCPUs (Intel Xeon).", "r²SCAN+rVV10 search for saddles and their ends in VASP, with the learned potential PET-MAD choosing the steps, 2 runs (168 atoms): 7,645 to 7,810 s each on 32 vCPUs (AMD EPYC, Intel Xeon).", "search for the lowest product with the learned potential PET-MAD and D3(BJ) (168 atoms): 1,752 s on 16 vCPUs (AMD EPYC).", "rev-vdW-DF2 single point in VASP, after a rough start in RPBE, 8 runs (123 to 168 atoms): 228 to 4,987 s each on 16 vCPUs (AMD EPYC, Intel Xeon).", "RPBE single point in VASP, after a rough start in RPBE, 8 runs (123 to 168 atoms): 143 to 1,707 s each on 16 vCPUs (AMD EPYC, Intel Xeon).", "HSE06-D3(BJ) single point in VASP, after a rough start in RPBE, 8 runs (123 to 168 atoms): 340 to 17,116 s each on 32 vCPUs (AMD EPYC, Intel Xeon).", "rev-vdW-DF2 single point of a molecule in VASP, after a rough start in RPBE (45 atoms): 410 s on 8 vCPUs (Intel Xeon).", "RPBE single point of a molecule in VASP, after a rough start in RPBE (45 atoms): 254 s on 8 vCPUs (AMD EPYC).", "HSE06-D3(BJ) single point of a molecule in VASP, after a rough start in RPBE (45 atoms): 350 s on 8 vCPUs (AMD EPYC).", "r²SCAN+rVV10 force constants by finite differences in VASP, 7 runs (123 to 168 atoms): 2,953 to 23,304 s each on 32 vCPUs (AMD EPYC, Intel Xeon).", "r²SCAN+rVV10 force constants by finite differences in VASP, 2 runs (45 atoms): 10,125 to 22,636 s each on 8 vCPUs (AMD EPYC)."]}